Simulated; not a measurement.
{"property": "binding energies and charge levels of a defect pair", "host": "germanium", "formula": "Ge", "space_group": "Fd-3m", "defect": "Al on a site of Ge next to Ga on a site of Ge", "symbol": "Al_Ge–Ga_Ge", "method": "The defects' values and the gaps are calculated by DFT, and not measured. The main ones are the hybrid HSE06's, with r²SCAN's beside them where those were obtained. The program is the DFT code, a plane-wave PAW code, at 420 eV, with one mean-value k-point in each supercell. In every functional the cell is held at r²SCAN's lattice, and the host's sites and the distances between them are r²SCAN's. At each charge r²SCAN relaxed many starts in the small cell (sites, bonds made or broken, spins and random moves), and the best of those in the main cell. HSE06 then relaxed the best few at the charges that might be stable, with further starts where a carrier might settle on one atom. In the main cell the lowest states' energies add r²SCAN's change from that k-point to a 2×2×2 mesh. Charged cells have Kumagai and Oba's correction (Phys. Rev. B 89, 195205), by our own code, with the static permittivity. Band edges are the perfect crystal's in the same functional, a hybrid's from a coarse mesh plus r²SCAN's change to a fine one, and they aren't shifted to the measured gap. A state's change to the 2×2×2 mesh is less sure where it holds a carrier weakly, since r²SCAN then leaves a level partly filled on that mesh. As a check of the size, r²SCAN's lowest structures were relaxed again in the large cell. There is no spin–orbit coupling, dispersion term or vibrational energy. Each run's spin is collinear and fixed. Open shells with no net spin were tried only on dangling bonds in a covalent crystal, or where some moments had turned over by themselves. Holes on separate anions were mostly tried only with parallel spins, so their net spin is undecided.", "known_error": "Against 60 measured levels of pairs, most of them in Si and none a deep one in an oxide, this method's HSE06 missed by 0.09 eV on average and by at most 0.42, so close levels or spins may be in the wrong order, and 14 of the 60 came out metastable or at or beyond a band's edge. Against 18 measured binding energies HSE06 missed by 0.21 eV on average and by at most 0.74, nearly always binding too strongly. Other functionals' values weren't checked against measurements. Levels in wide-gap oxides and nitrides are probably less sure, since they move with the share of exact exchange. The large cell moved about 95% of r²SCAN's levels and bindings by 0.09 eV or less, though it tends to move a layered host's further. Searching 61 defects again, with three times the random moves, found a lower state in HSE06 for 5 of them, by 0.2 to 0.5 eV, and at 7 of 183 stable charges.", "definitions": "The two parts are nearest neighbours of their kinds of site, and an interstitial lies beside its partner or on an atom beside it. A binding energy is the separate parts' energy less the pair's, so it's positive where they attract. At a fixed charge the parts share it in the cheapest way that their counted states allow, which may leave a hole (h⁺) or an electron (e⁻) to the crystal. At a given Fermi level each has its own stable charge, and electrons come and go at that level. A neutral defect is the lowest of its neutral state and its charged ones with their carriers given to the crystal, at the band's edge or self-trapped. Each charge has the lowest sites, shape and spin that were found for it, so a level may join states on unlike sites. Levels are thermodynamic. Stable charges, structures and unlabelled values are HSE06's. A level at or just beyond an edge is of a localised state, and may lie inside the real gap, above all where HSE06's is too narrow. Another functional's values are for the same charges, from its own valence band, and may lie outside its own gap. They're left out where no such state was obtained in it, or its lowest isn't counted. A state isn't counted if a carrier has over 30% of its weight spread on the far half of the atoms, so shallow, hydrogen-like levels are missing, and such a donor or acceptor shows as charged across the gap. Nor is one in which the host breaks down at an extreme charge, by joining its anions with more holes than the parts bring or by further atoms leaving their sites, though most that have a milder charge's shape do count, as do most pairs with v_O at +2. Such states weren't searched in full. A state's energy is its cell's less the perfect cell's, with its electrons exchanged at the valence band's top and no reservoir for its atoms. Its nearest atoms are in Å from its middle. An atom's moment is the spin in its share of the cell, which can be a neighbour's dangling bond's. A small v is a vacancy.", "notes_with_values_in_HSE06_unless_they_name_another_method": [], "band_gap_eV": {"HSE06": 0.75, "r2SCAN": 0.35}, "binding_energies": {"at_fixed_charge": [{"reaction": "Al_Ge(-1) + Ga_Ge(-1) + 2 h⁺ → Al_Ge–Ga_Ge(0)", "binding_eV": {"HSE06": -0.35}}, {"reaction": "Al_Ge(-1) + Ga_Ge(-1) + h⁺ → Al_Ge–Ga_Ge(-1)", "binding_eV": {"HSE06": -0.39}}, {"reaction": "Al_Ge(-1) + Ga_Ge(-1) → Al_Ge–Ga_Ge(-2)", "binding_eV": {"HSE06": -0.63, "r2SCAN": -0.61, "r2SCAN_in_the_large_cell": -0.61}}], "by_fermi_level_in_HSE06": [{"fermi_level": "the valence band's top", "reaction": "Al_Ge(-1) + Ga_Ge(-1) → Al_Ge–Ga_Ge(0) + 2 e⁻", "binding_eV": {"HSE06": -0.35}}, {"fermi_level": "mid-gap", "reaction": "Al_Ge(-1) + Ga_Ge(-1) → Al_Ge–Ga_Ge(-2)", "binding_eV": {"HSE06": -0.63}}, {"fermi_level": "the conduction band's bottom", "reaction": "Al_Ge(-1) + Ga_Ge(-1) → Al_Ge–Ga_Ge(-2)", "binding_eV": {"HSE06": -0.63}}], "between_neutral_defects_in_HSE06": {"binding_eV": {"HSE06": -0.35}, "with_their_carriers_in_the_crystal": ["Al_Ge(-1)", "Ga_Ge(-1)"]}, "further_apart_in_r2SCAN": {"charge": -2, "about": "Some pairings beyond nearest neighbours, on the nearest pair's kinds of site, each relaxed once at its spin, with no search. A negative energy means that it's bound more strongly.", "pairings": [{"sites_apart_Å": 4.01, "energy_above_the_nearest_pair_eV": {"r2SCAN": -0.39}}, {"sites_apart_Å": 4.71, "energy_above_the_nearest_pair_eV": {"r2SCAN": -0.44}}, {"sites_apart_Å": 5.68, "energy_above_the_nearest_pair_eV": {"r2SCAN": -0.47}}]}}, "stable_charges_in_HSE06": [0, -1, -2], "charge_transition_levels": [{"transition": "(0/-1)", "above_valence_band_eV": {"HSE06": 0.04}, "below_conduction_band_in_HSE06_eV": 0.71}, {"transition": "(-1/-2)", "above_valence_band_eV": {"HSE06": 0.24, "r2SCAN": 0.15, "r2SCAN_in_the_large_cell": 0.17}, "below_conduction_band_in_HSE06_eV": 0.51}], "parts_alone": {"Al_Ge": {"stable_charges_in_HSE06": [-1], "charge_transition_levels": []}, "Ga_Ge": {"stable_charges_in_HSE06": [-1], "charge_transition_levels": []}}, "states": [{"method": "HSE06, with r²SCAN's change to the finer mesh in its energy", "charge": 0, "stable_for_fermi_levels_eV": [0.0, 0.04], "net_spin_μB": 0, "structure": "One Ga lies on a 4-fold site of Ge, with 3 Ge at 2.41 to 2.42 Å and 1 Al at 2.65 Å. One Al lies on a 4-fold site of Ge, with 3 Ge at 2.44 to 2.45 Å and 1 Ga at 2.65 Å. Those two atoms are 2.65 Å apart.", "energy_eV": {"HSE06": 4271.432}, "of_which_Kumagai_Oba_correction_eV": 0, "nearest_atoms": ["Ga -0.77 -0.77 -0.76", "Al 0.77 0.77 0.76", "Ge -2.09 -2.09 0.77", "Ge -2.08 0.79 -2.07", "Ge 0.79 -2.08 -2.07", "Ge 2.14 2.14 -0.72", "Ge -0.74 2.13 2.13", "Ge 2.13 -0.74 2.13"]}, {"method": "HSE06, with r²SCAN's change to the finer mesh in its energy", "charge": -1, "stable_for_fermi_levels_eV": [0.04, 0.24], "net_spin_μB": 1, "structure": "One Ga lies on a 4-fold site of Ge, with 3 Ge at 2.42 to 2.43 Å and 1 Al at 2.55 Å. One Al lies on a 4-fold site of Ge, with 3 Ge at 2.45 Å and 1 Ga at 2.55 Å. Those two atoms are 2.55 Å apart. Its largest moments, in μB, are 0.19 on Ga and 0.17 on Al.", "energy_eV": {"HSE06": 4271.47}, "of_which_Kumagai_Oba_correction_eV": 0.103, "nearest_atoms": ["Ga -0.74 -0.74 -0.74", "Al 0.74 0.74 0.74", "Ge -2.10 -2.10 0.74", "Ge -2.10 0.75 -2.09", "Ge 0.75 -2.10 -2.09", "Ge 2.14 2.14 -0.71", "Ge 2.13 -0.72 2.13", "Ge -0.72 2.14 2.13"]}, {"method": "HSE06, with r²SCAN's change to the finer mesh in its energy", "charge": -2, "stable_for_fermi_levels_eV": [0.24, 0.75], "net_spin_μB": 0, "structure": "One Al lies on a 4-fold site of Ge, with 1 Ga at 2.42 Å and 3 Ge at 2.45 Å. One Ga lies on a 4-fold site of Ge, with 1 Al at 2.42 Å and 3 Ge at 2.43 Å. Those two atoms are 2.42 Å apart.", "energy_eV": {"HSE06": 4271.711}, "of_which_Kumagai_Oba_correction_eV": 0.327, "nearest_atoms": ["Al 0.71 -0.69 0.69", "Ga -0.71 0.69 -0.69", "Ge -2.12 -0.67 -2.12", "Ge -2.12 2.12 0.67", "Ge 0.67 2.11 -2.11", "Ge 2.12 0.69 2.13", "Ge 2.12 -2.13 -0.69", "Ge -0.69 -2.12 2.12"]}], "search": {"charges_tried": [-4, -3, -2, -1, 0, 1, 2], "r2SCAN_relaxations_in_the_small_cell": 202, "r2SCAN_relaxations_in_the_main_cell": 9, "HSE06_relaxations": 3}, "host_crystal": {"lattice": "relaxed in r²SCAN", "primitive_cell_Å": ["0.0000 2.8377 -2.8377", "-2.8373 -2.8377 0.0000", "0.0000 2.8377 2.8377"], "atoms_Å": ["Ge -2.1280 0.7094 -2.1283", "Ge -0.7093 2.1283 2.1283"], "static_permittivity_in_r2SCAN_xx_yy_zz": [17.6, 17.6, 17.6], "supercells": {"small": {"atoms": 64, "nearest_image_Å": 11.3}, "main": {"atoms": 216, "nearest_image_Å": 17.0, "matrix": [[3, 6, 3], [3, 0, 3], [3, 0, -3]], "k_point": [0.23, -0.23, -0.25]}, "large": {"atoms": 440, "nearest_image_Å": 23.7}}}, "run_times": ["search of many r²SCAN relaxations, four at a time, in the small cell, 11 runs (64 atoms): 390 to 1,479 s each on 16 vCPUs (AMD EPYC).", "r²SCAN relaxation, in the main cell: 79 s on 32 vCPUs (AMD EPYC).", "r²SCAN relaxation, in the main cell, 12 runs: 6 to 11 s each on one H100.", "HSE06 band edges, in the primitive cell (2 atoms): 10 s on 32 vCPUs (AMD EPYC).", "r²SCAN band edges, in the primitive cell, 2 runs (2 atoms): 6 to 20 s each on 32 vCPUs (AMD EPYC).", "HSE06 relaxation, in the main cell, 4 runs: 16 to 43 s each on one H100.", "r²SCAN single point, in the main cell on 2×2×2 k-points: 239 s on 32 vCPUs (AMD EPYC).", "r²SCAN single point, in the main cell on 2×2×2 k-points, 10 runs: 10 to 21 s each on one H100.", "r²SCAN single point, in the main cell, 3 runs: 5 to 8 s each on one H100.", "r²SCAN relaxation, in the large cell, 4 runs: 14 to 42 s each on one H100."]}